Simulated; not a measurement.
{"formula": "MgTiO3", "space_group": "R3c", "property": "surface energy and band edges", "of": {"face": "(1 0 -1 4)", "terminations": ["half a plane of O, with O at 0.71 Å and Mg at 1.08 Å beneath it as cut", "half a plane of O, with O at 0.95 Å and Ti at 1.24 Å beneath it as cut"]}, "method": {"name": "r²SCAN on a slab", "program": "dft"}, "notes": ["The cut leaves half of one plane on each side, and a face that ends in a whole plane can have very different values.", "The cut breaks 10.6 Mg–O (2.05 to 2.14 Å) and 10.6 Ti–O (1.85 to 2.14 Å) bonds per nm², for the two new faces together.", "The slab's two sides differ, so its energy and stress are their means, and any pair of numbers is in the order of the terminations.", "The slab is bare and stoichiometric. A learned potential (PET-OMat) chose its cut.", "The remaining notes are on the crystal's structure and ground state.", "In a wide-gap oxide of Ti, V, Nb, Ta, Mo or W, the gap in r²SCAN is typically 0 to 15% below the measured edge of absorption, by our tests."], "caution": "Some of these results are doubtful; see the notes after them.", "values": {"mean_surface_energy_J_per_m2": null, "ionisation_energy_eV": null, "electron_affinity_eV": null}, "structure": {"cell": {"a": 5.069, "c": 13.743}, "sites": [["Mg", "6a", 0, 0, 0], ["Ti", "6a", 0, 0, 0.2141], ["O", "18b", 0.0425, 0.3465, 0.2734]], "relaxed_in": "r²SCAN", "starting_structure": "a calculated one from the Materials Cloud three-dimensional crystals database, as copied in the data set Massive Atomic Diversity", "slab": {"atoms": 120, "thickness_A": 16.2, "surface_cell": {"a": 9.0, "b": 9.0, "gamma": 68.6}}}, "ground_state": {"method": "r²SCAN", "program": "dft", "energy_above_hull_meV_per_atom": 21, "magnetic_order": "none"}, "notes_on_the_results": {"notes": ["As cut, the slab has an electric field inside, from a polar cut or from charge that passes between its sides, and it wasn't relaxed. Another termination of this face needn't have one. Such a field tilts a slab's levels, and makes its energy depend on its thickness. So its figures are unreliable, and none is given as a value.", "The remaining notes are on the crystal's structure and ground state.", "The crystal lies 21 meV per atom above another structure of this formula, a measured one (COD 9003758) in space group R-3."], "on_the_method": {"known_error": "None applies, since it gives no value."}}, "run_times": {"this_property": ["The learned potential PET-OMat, screening and relaxations of candidate slabs, 5 runs (at most 128 atoms): from 77 s (1 face) to 8.7 min (13 faces) on 16 vCPUs (AMD EPYC), summing to 15 min.", "r²SCAN relaxation in a fixed cell, 4 runs (9 k-points, cell with vacuum): from 97 s (50 atoms, 6 steps) to 4.1 min (70 atoms, 8 steps) on 16 vCPUs (AMD EPYC), summing to 10 min.", "r²SCAN single point, 19 runs: from 23 s (10 atoms, 1,815 k-points) to 42 min (120 atoms, 49 k-points, cell with vacuum) on 16 vCPUs (AMD EPYC), summing to 97 min.", "r²SCAN single point, 8 runs: from 6 s (10 atoms, 96 k-points) to 59 s (50 atoms, 6 k-points, cell with vacuum) on 4 vCPUs (AMD EPYC), summing to 3.4 min.", "r²SCAN single point with band energies, 2 runs (70 atoms, 12 k-points, bands at 29 k-points, cell with vacuum): 3.3 to 4.1 min each on 16 vCPUs (AMD EPYC).", "r²SCAN single point with band energies (10 atoms, 4×4×4 k-mesh, bands at 1 k-point): 4 s on 4 vCPUs (AMD EPYC).", "HSE06 single point with band energies (10 atoms, 4×4×4 k-mesh, bands at 4 k-points): 13 s on 16 vCPUs (AMD EPYC).", "HSE06 single point, 2 runs (50 atoms, 6 k-points, cell with vacuum): 6.5 to 7.0 min each on 16 vCPUs (AMD EPYC).", "Together these used 38 vCPU-hours.", "These runs were for 7 cuts of its faces together."]}}